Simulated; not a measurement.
{"title": "PH₂C(CH₃)₃(g) → PHC(CH₃)₃* + H*, at a threefold atom at the trench's edge and the dimer atom that it bears (bare In and bare As) on InAs(001)-β2(2×4)", "sort": "dissociative adsorption", "process": "epitaxy on InAs from the vapour, or its doping, pretreatment or contamination", "equation": "PH₂C(CH₃)₃(g) → PHC(CH₃)₃* + H*", "surface": "InAs(001)-β2(2×4): two As dimers on top and one in a trench. It is clean. The site is a threefold atom at the trench's edge and the dimer atom that it bears (In and As), which are bare. In the equation, * marks a group on the surface.", "molecules": ["tert-butylphosphine"], "series": [{"series": "dissociative adsorption, as the crystal changes (reaction: PH₂C(CH₃)₃(g) → PHC(CH₃)₃* + H*; face: (001)-β2(2×4); cover of the other sites: none; site: a threefold atom at the trench's edge and the dimer atom that it bears)", "what_changes": "the crystal", "here": "InAs, at a threefold atom at the trench's edge and the dimer atom that it bears (bare In and bare As)"}, {"series": "dissociative adsorption, as the reaction changes (crystal: InAs; face: (001)-β2(2×4); cover of the other sites: none; at a threefold atom at the trench's edge and the dimer atom that it bears (bare In and bare As))", "what_changes": "the reaction", "here": "PH₂C(CH₃)₃(g) → PHC(CH₃)₃* + H*"}, {"series": "dissociative adsorption, as the site changes (reaction: PH₂C(CH₃)₃(g) → PHC(CH₃)₃* + H*; crystal: InAs; face: (001)-β2(2×4); cover of the other sites: none)", "what_changes": "the site", "here": "at a threefold atom at the trench's edge and the dimer atom that it bears (bare In and bare As)"}], "method": {"slab": "The slab has 7 atomic layers, and was built at the bulk's r²SCAN+rVV10 lattice constants. Its lowest two layers are held, as is the underside's ending of H on three dangling bonds in four. The top's reconstruction and cover were chosen, and weren't tested against others. For this record DFT relaxed all but the 56 held atoms of the slab's 124 (In₄₄As₅₆H₂₄), in a periodic cell of 17.20 by 17.20 Å at 90° (2.96 nm²) that is 27.5 Å high.", "dft": "Plane-wave PAW DFT in our DFT code, with a cutoff of 510 eV (around which the plane waves fade out), the single k-point (0.25, 0.25), Gaussian smearing of 0.02 eV and a dipole correction. Each gas is one molecule in a box, at the same cutoff. Structures were converged on r²SCAN+rVV10's own forces, to 0.03 eV/Å unless a doubt says otherwise, by our optimiser, in which a learned potential only chooses the next point. Each energy is then a single point with a search for lower electronic states, magnetic ones included. The values in HSE06-D3(BJ), rev-vdW-DF2 and RPBE are such single points on r²SCAN+rVV10's structures, and not those methods' own minima or saddles. RPBE has no dispersion term, so can put a state that dispersion binds, as it does a large adsorbed molecule, far too high.", "search": "Paths were searched with the potential PET-MAD (PET-MAD-S 1.6, learned from r²SCAN without spin), with D3(BJ) added. From 2 choices of reacting atoms it relaxed 112 poses with the bonds half made, tried to climb from 16 of them to saddles, and drove the bonds from 10 other starts, and found 24 paths, repeats included. The choices were of these sorts: PHC(CH₃)₃ goes to the In atom and H to the As atom; PHC(CH₃)₃ goes to the As atom and H to the In atom. 3 of the lowest paths were then tried in DFT. The record gives one that runs downhill from the gas if there is one, and otherwise the lowest, preferring those without side reactions. Each saddle has a negative curvature in DFT, and was followed down on both sides. A lower path, or another reaction altogether, may exist. Any barrier between the gas and the path's start wasn't searched for in DFT.", "zero_point_terms": "They are harmonic, from the vibrations of 10 atoms at and around the reacting bonds, with all the others held. Each is for r²SCAN+rVV10's own states, and needn't suit a method whose value is between others. None is given for a value whose free molecule isn't wholly among those atoms.", "warnings": "The optimiser's points go through the program's interface for dynamics, which can warn of a trajectory's energy whenever the search jumps to an unrelated structure. A real change of electronic state at a given structure shows against its single point, and is then listed as a doubt."}, "known_errors": ["This sort of step missed our check against measurements. Against 3 measured activation energies of hydrides' and HCl's sticking on Si(001) and Ge(001), with zero-point terms added and the lowest of our mechanisms for each, r²SCAN+rVV10 was off by 0.33 eV on average (98% of their mean size), and too low in each. On the same structures the error was 0.26 eV (77%) in HSE06-D3(BJ), 0.21 eV (62%) in rev-vdW-DF2, 0.19 eV (57%) in RPBE. An apparent activation energy of sticking is only a rough measure of the saddle's energy from the gas.", "In 94 random steps of this kind, a second search with two to four times the tries found a path more than 0.1 eV lower, or one with no barrier, in 6, where barriers averaged 1.0 eV. Six slower ones hadn't ended, and neither search can find a mechanism that wasn't among its routes.", "On our structures, mostly of non-metals, VASP's single points repeated 133 of r²SCAN+rVV10's barriers to 0.008 eV on average (1% of their mean size), and 159 reaction energies to 0.012 eV (1%). A finer k-mesh moved such values by under 0.01 eV on average (under 1%), and by 0.17 eV at most.", "Energies are electronic ones, extrapolated to no smearing, with no zero-point, thermal or entropy terms and no spin–orbit coupling. They hold for this slab and coverage, and the slab's size wasn't varied for this case."], "reacting_bonds": {"site_and_mechanism": "PHC(CH₃)₃ goes to the In atom and H to the As atom", "bonds_to_form": ["P125–In14", "H139–As4"], "bonds_to_break": ["P125–H139"]}, "outcome": "One saddle was found on the path.", "values": [{"quantity": "barrier", "definition": "The energy of the saddle less that of the adsorbed complex. The path itself starts 0.10 eV above the latter, and no barrier between those two was calculated.", "eV": {"r²SCAN+rVV10": 1.28, "HSE06-D3(BJ)": 1.36, "rev-vdW-DF2": 1.23, "RPBE": 1.12}, "agreement": "The slab's 3 methods with dispersion span 0.13 eV, or 10% of r²SCAN+rVV10's value.", "zero_point_term_to_add_eV": {"r²SCAN+rVV10": -0.12}}, {"quantity": "saddle's energy from the gas", "definition": "The energy of the saddle less that of the reactants apart. It's negative where the saddle lies below the gas's level.", "eV": {"r²SCAN+rVV10": 0.12, "HSE06-D3(BJ)": -0.02, "rev-vdW-DF2": 0.27, "RPBE": 0.93}, "agreement": "The slab's 3 methods with dispersion lie on both sides of zero, and span 0.29 eV, or 242% of r²SCAN+rVV10's value. RPBE, without dispersion, has the same sign as r²SCAN+rVV10."}, {"quantity": "reverse barrier", "definition": "The energy of the saddle less that of the path's end.", "eV": {"r²SCAN+rVV10": 0.8, "HSE06-D3(BJ)": 0.89, "rev-vdW-DF2": 0.75, "RPBE": 0.56}, "agreement": "The slab's 3 methods with dispersion span 0.14 eV, or 18% of r²SCAN+rVV10's value.", "zero_point_term_to_add_eV": {"r²SCAN+rVV10": -0.08}}, {"quantity": "adsorption energy", "definition": "The energy of the adsorbed complex less that of the reactants apart. It's negative where the gas binds, before it reacts. Only places near the reacting sites were searched.", "eV": {"r²SCAN+rVV10": -1.16, "HSE06-D3(BJ)": -1.37, "rev-vdW-DF2": -0.96, "RPBE": -0.19}, "agreement": "The slab's 3 methods with dispersion agree on the sign, and span 0.41 eV, or 35% of r²SCAN+rVV10's value. RPBE, without dispersion, has the same sign as r²SCAN+rVV10."}, {"quantity": "reaction energy", "definition": "The energy of the path's end less that of the reactants apart. It's negative where the step releases energy. The product is the minimum in which this path ends, and may not be the lowest.", "eV": {"r²SCAN+rVV10": -0.68, "HSE06-D3(BJ)": -0.91, "rev-vdW-DF2": -0.47, "RPBE": 0.36}, "agreement": "The slab's 3 methods with dispersion agree on the sign, and span 0.44 eV, or 65% of r²SCAN+rVV10's value. RPBE, without dispersion, has the opposite sign to r²SCAN+rVV10."}], "rate_constants": {"about": "log₁₀ of rates in s⁻¹ over one saddle at one site, by harmonic transition-state theory. Each takes its method's energies, and r²SCAN+rVV10's quantum vibrations of the atoms that the zero-point terms cover, with those under 50 cm⁻¹ raised to that. The spread is that of the methods with dispersion. It isn't the whole error, since tunnelling, other paths, anharmonic motion and the other atoms' entropy are left out. None is given where a barrier is too low for the theory, or from a molecule that the method binds by under 3kT. They haven't been checked against measurements, and aren't rates of growth or etching.", "tables": [{"of": "From the adsorbed complex over the saddle. The molecule can desorb instead, so this doesn't rank gases by how readily they react.", "rates": [{"celsius": 400, "log10_per_second": {"r²SCAN+rVV10": 4.0, "HSE06-D3(BJ)": 3.4, "rev-vdW-DF2": 4.3, "RPBE": 5.2}, "spread_in_decades": 0.9}, {"celsius": 550, "log10_per_second": {"r²SCAN+rVV10": 5.6, "HSE06-D3(BJ)": 5.1, "rev-vdW-DF2": 5.9, "RPBE": null}, "spread_in_decades": 0.8}, {"celsius": 700, "log10_per_second": {"r²SCAN+rVV10": 6.8, "HSE06-D3(BJ)": 6.3, "rev-vdW-DF2": 7.0, "RPBE": null}, "spread_in_decades": 0.7}]}, {"of": "Backwards from the path's end over the saddle.", "rates": [{"celsius": 400, "log10_per_second": {"r²SCAN+rVV10": 7.3, "HSE06-D3(BJ)": 6.6, "rev-vdW-DF2": 7.7, "RPBE": 9.1}, "spread_in_decades": 1.1}, {"celsius": 550, "log10_per_second": {"r²SCAN+rVV10": 8.3, "HSE06-D3(BJ)": 7.7, "rev-vdW-DF2": 8.6, "RPBE": 9.8}, "spread_in_decades": 0.9}, {"celsius": 700, "log10_per_second": {"r²SCAN+rVV10": 9.0, "HSE06-D3(BJ)": 8.5, "rev-vdW-DF2": 9.3, "RPBE": 10.3}, "spread_in_decades": 0.8}]}]}, "states": {"about": "All of these are r²SCAN+rVV10's, unless a key names another method. An atom's number is its place in the cell, and a bonded neighbour is any atom within about 1.3 times the sum of the covalent radii, which at a saddle can be a mere contact. Energies count from the surface before the step, with any arriving gas far away. An imaginary wavenumber is from DFT's curvature along a direction that the optimiser's model gave, so its size is a lower limit. Stiff vibrations are the harmonic ones above 1300 cm⁻¹, of the atoms around the reacting bonds alone. Bader's charges are left out where their basins were doubtful, and on a slab with covalent bonds between like atoms, where their signs can mislead. Löwdin's are on another scale, and are too positive by the electrons that their orbitals miss, as their mean shows. A slab's gap and edges are those of the whole thin slab at its k-points, surface states and underside included, so they aren't the material's own. Those points omit Γ, so they can overstate even the slab's gap, and serve only to compare states. Where a molecule has no bound empty level, its LUMO is a state of its box. The dipole is the whole cell's, and is positive where its positive end is on top.", "in_order": [{"state": "the surface before the step", "is": "a minimum", "bonded_neighbours_Å": {"As4": "As6 2.48, In14 2.59, In13 2.71", "In14": "As4 2.59, As31 2.61, As27 2.65"}, "loewdin_charges_e": {"As4": -0.12, "In14": 0.36, "mean of all atoms": 0.03}, "gap_eV": {"r²SCAN+rVV10": 1.1, "HSE06-D3(BJ)": 1.47}, "band_edges_from_the_vacuum_eV": {"r²SCAN+rVV10": {"highest_filled": -5.26, "lowest_empty": -4.15}, "HSE06-D3(BJ)": {"highest_filled": -5.45, "lowest_empty": -3.98}}, "dipole_e_Å": -0.65}, {"state": "the arriving gas", "is": "a molecule of PC₄H₁₁", "lengths_Å": {"P125–H139": 1.42}, "stiff_vibrations_per_cm": [2367, 2375], "bonded_neighbours_Å": {"P125": "H140 1.42, H139 1.42, C126 1.88", "H139": "P125 1.42"}, "loewdin_charges_e": {"P125": 0.2, "H139": 0.01, "mean of all atoms": 0.03}, "homo_lumo_gap_eV": {"r²SCAN+rVV10": 5.8, "HSE06-D3(BJ)": 6.06}}, {"state": "the adsorbed complex", "is": "a minimum off the path, the lowest that was found with the gas whole, which may lie at another site", "energy_eV": -1.16, "lengths_Å": {"P125–H139": 1.41, "P125–In14": 2.71, "P125–As27": 3.87}, "stiff_vibrations_per_cm": [2396, 2423], "bonded_neighbours_Å": {"In14": "As4 2.62, As31 2.62, As27 2.69, P125 2.71", "As27": "In11 2.64, In43 2.65, In14 2.69, In44 2.77", "P125": "H139 1.41, H140 1.42, C126 1.85, In14 2.71", "H139": "P125 1.41"}, "loewdin_charges_e": {"In14": 0.23, "As27": -0.25, "P125": 0.45, "H139": 0.05, "mean of all atoms": 0.03}, "gap_eV": {"r²SCAN+rVV10": 1.13, "HSE06-D3(BJ)": 1.49}, "dipole_e_Å": -0.19}, {"state": "the path's start", "is": "a minimum", "energy_eV": -1.05, "lengths_Å": {"P125–In14": 2.74, "H139–As4": 3.59, "P125–H139": 1.41}}, {"state": "the saddle", "is": "a saddle", "energy_eV": 0.12, "lengths_Å": {"P125–In14": 2.55, "H139–As4": 1.78, "P125–H139": 1.79}, "angles_deg": {"H139–P125–In14": 78, "P125–H139–As4": 129}, "imaginary_wavenumber_per_cm": 707, "stiff_vibrations_per_cm": [2391], "bonded_neighbours_Å": {"As4": "H139 1.78, As6 2.46, In14 2.69, In13 2.72", "In14": "P125 2.55, As31 2.61, As27 2.66, As4 2.69", "P125": "H140 1.42, H139 1.79, C126 1.89, In14 2.55", "H139": "As4 1.78, P125 1.79"}, "loewdin_charges_e": {"As4": -0.11, "In14": 0.25, "P125": 0.18, "H139": 0.06, "mean of all atoms": 0.03}, "gap_eV": {"r²SCAN+rVV10": 1.13, "HSE06-D3(BJ)": 1.5}, "dipole_e_Å": -0.34}, {"state": "the path's end", "is": "a minimum", "energy_eV": -0.68, "lengths_Å": {"P125–In14": 2.53, "H139–As4": 1.51, "P125–H139": 3.8}, "stiff_vibrations_per_cm": [2191, 2330], "bonded_neighbours_Å": {"As4": "H139 1.51, As6 2.47, In13 2.69, In14 2.72", "In14": "P125 2.53, As31 2.66, As27 2.71, As4 2.72", "P125": "H140 1.43, C126 1.89, In14 2.53", "H139": "As4 1.51"}, "loewdin_charges_e": {"As4": 0.04, "In14": 0.28, "P125": 0.07, "H139": 0.05, "mean of all atoms": 0.03}, "gap_eV": {"r²SCAN+rVV10": 1.12, "HSE06-D3(BJ)": 1.49}, "dipole_e_Å": -0.5}]}, "structures": {"about": "Positions in Å of the reacting groups and the atoms that hold them, with the vacuum along +z. The slab is periodic in its plane, so two bonded atoms may be printed a cell apart. The minima and saddles are r²SCAN+rVV10's.", "the path's start": "As4 8.61 7.35 16.24; As6 8.64 9.83 16.26; In13 6.55 6.70 14.66; In14 10.43 6.64 14.49; As27 10.89 4.31 13.24; As31 10.93 8.59 12.81; P125 12.45 6.93 16.31; C126 14.08 6.06 16.48; C127 14.91 6.38 15.24; H128 15.84 5.80 15.26; H129 14.39 6.12 14.31; H130 15.17 7.44 15.19; C131 14.81 6.53 17.74; H132 15.75 5.99 17.82; H133 15.03 7.60 17.70; H134 14.23 6.33 18.64; C135 13.76 4.57 16.56; H136 14.69 4.00 16.62; H137 13.16 4.34 17.44; H138 13.23 4.22 15.67; H139 11.87 6.73 17.59; H140 12.78 8.30 16.46", "the saddle": "As4 8.59 7.44 16.03; As6 8.64 9.89 16.26; In13 6.40 6.65 14.62; In14 10.60 6.62 14.43; As27 10.86 4.29 13.18; As31 10.97 8.62 12.80; P125 11.59 6.57 16.78; C126 13.25 5.78 17.20; C127 14.32 6.38 16.28; H128 15.29 5.91 16.49; H129 14.09 6.20 15.23; H130 14.43 7.46 16.43; C131 13.59 6.04 18.66; H132 14.54 5.56 18.91; H133 13.68 7.11 18.87; H134 12.82 5.63 19.33; C135 13.11 4.28 16.93; H136 14.05 3.77 17.17; H137 12.32 3.84 17.55; H138 12.88 4.08 15.88; H139 9.86 6.83 17.12; H140 11.89 7.95 16.92", "the path's end": "As4 8.60 7.48 15.78; As6 8.62 9.91 16.22; In13 6.34 6.67 14.55; In14 10.94 6.60 14.71; As27 10.89 4.32 13.26; As31 10.96 8.53 12.87; P125 12.35 6.83 16.80; C126 13.98 5.95 16.44; C127 14.59 6.33 15.10; H128 15.55 5.83 14.95; H129 13.94 6.04 14.27; H130 14.76 7.41 15.03; C131 14.96 6.36 17.56; H132 15.91 5.84 17.43; H133 15.16 7.44 17.53; H134 14.56 6.11 18.55; C135 13.71 4.45 16.53; H136 14.65 3.89 16.41; H137 13.27 4.18 17.49; H138 13.04 4.12 15.73; H139 8.58 7.05 17.22; H140 12.76 8.15 16.43"}, "run_times": ["relaxations with the learned potential PET-MAD and D3(BJ) (124 atoms): 26 s on 8 vCPUs (AMD EPYC).", "search for the step's paths with the learned potential PET-MAD and D3(BJ) (140 atoms): 2,187 s on 16 vCPUs (AMD EPYC).", "r²SCAN+rVV10 relaxation in our DFT code, with the learned potential PET-MAD choosing the steps, 4 runs (124 to 140 atoms): 107 to 286 s each on 16 vCPUs (AMD EPYC, Intel Xeon).", "r²SCAN+rVV10 single point in our DFT code, with a search for lower electronic states, 7 runs (124 to 140 atoms): 218 to 762 s each on 16 vCPUs (AMD EPYC, Intel Xeon).", "r²SCAN+rVV10 relaxation of a molecule in our DFT code, with the learned potential PET-MAD choosing the steps (16 atoms): 19 s on 8 vCPUs (AMD EPYC).", "r²SCAN+rVV10 single point of a molecule in our DFT code, with a search for lower electronic states (16 atoms): 26 s on 8 vCPUs (AMD EPYC).", "r²SCAN+rVV10 search for saddles and their ends in our DFT code, with the learned potential PET-MAD choosing the steps (140 atoms): 4,206 s on 16 vCPUs (AMD EPYC).", "rev-vdW-DF2 single point of a molecule in our DFT code, with a search for lower electronic states (16 atoms): 16 s on 8 vCPUs (AMD EPYC).", "RPBE single point of a molecule in our DFT code, with a search for lower electronic states (16 atoms): 11 s on 8 vCPUs (AMD EPYC).", "HSE06-D3(BJ) single point of a molecule in our DFT code, with a search for lower electronic states (16 atoms): 23 s on 8 vCPUs (AMD EPYC).", "rev-vdW-DF2 single point in our DFT code, with a search for lower electronic states (124 atoms): 139 s on 16 vCPUs (AMD EPYC).", "RPBE single point in our DFT code, with a search for lower electronic states (124 atoms): 146 s on 16 vCPUs (AMD EPYC).", "HSE06-D3(BJ) single point in our DFT code, with a search for lower electronic states (124 atoms): 46 s on one H200.", "rev-vdW-DF2 single points on 3 structures in our DFT code, with a search for lower electronic states (140 atoms): 723 s on 16 vCPUs (Intel Xeon).", "RPBE single points on 3 structures in our DFT code, with a search for lower electronic states (140 atoms): 1,548 s on 16 vCPUs (Intel Xeon).", "HSE06-D3(BJ) single points on 3 structures in our DFT code, with a search for lower electronic states (140 atoms): 146 s on one H100.", "r²SCAN+rVV10 force constants by finite differences in our DFT code, 4 runs (124 to 140 atoms): 1,673 to 3,593 s each on 16 vCPUs (AMD EPYC, Intel Xeon).", "r²SCAN+rVV10 force constants by finite differences in our DFT code (16 atoms): 73 s on 8 vCPUs (AMD EPYC)."]}